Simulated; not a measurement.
{"formula": "Gd2WO6", "space_group": "P2_12_12_1", "property": "refractive index and optical absorption", "method": {"name": "r²SCAN by independent particles, moved to HSE06's gap, without excitons, local fields, phonons or spin–orbit coupling", "program": "dft", "known_error": "We have no test on magnets, and in our tests on 54 other crystals with direct gaps over 1.2 eV, it missed the refractive index measured below the gap by 3% on average."}, "notes": ["In a magnet one shift for all transitions is crude, and those within an ion's own shell, which colour many such crystals, are missing. If p, d or f levels of W form a band edge, spin–orbit coupling mixes them, which can brighten a weak or forbidden transition, though not one that parity forbids, and can shrink the spread between polarisations. r²SCAN misplaces the f levels of Gd, so the transitions from or to them are unreliable.", "Spin–orbit coupling, which is left out, narrows the band gap by an estimated 0.08 eV, and may move the onsets by as much.", "The onsets share the error of HSE06's gap. In our tests on 35 oxides of early transition metals to which it gave over 4 eV, HSE06's gap was always wider than the measured one, mostly an edge of absorption, by 1.0 eV on average.", "Coordinates of k are in the reciprocal axes of the conventional cell.", "The remaining notes are on the crystal's structure and ground state.", "A real form can lie above another if it is made at high pressure or temperature. DFT can also misrank two forms, as r²SCAN puts rutile above anatase, and hcp Co above bcc.", "In a wide-gap oxide of Ti, V, Nb, Ta, Mo or W, the gap in r²SCAN is typically 0 to 15% below the measured edge of absorption, by our tests.", "r²SCAN can choose the wrong magnetic order, or give one to a crystal that really has none."], "caution": "The crystal's structure or ground state is in some doubt; see the notes after the results.", "values": {"refractive_index_at_long_wavelengths": 2.1, "electronic_permittivity": 4.43, "refractive_index_at_589_nm": 2.16, "refractive_index_at_589_nm_by_polarisation": {"along a": 2.18, "along b": 2.14, "along c": 2.15}, "birefringence_at_long_wavelengths": 0.034, "birefringence_at_589_nm": 0.038, "abbe_number": 30, "onset_of_direct_absorption_at_1_per_μm_eV": 4.97, "onset_above_band_gap_eV": 0.01, "onset_of_direct_absorption_at_10_per_μm_eV": 5.21, "direct_absorption_at_589_nm_per_μm": 0, "efficiency_of_an_ideal_solar_cell_0.5_μm_thick_by_direct_absorption_percent": 0.0}, "structure": {"cell": {"a": 5.285, "b": 9.15, "c": 10.016}, "sites": [["Gd", "4a", 0.0218, 0.1037, 0.4648], ["Gd", "4a", 0.0342, 0.2194, 0.8712], ["W", "4a", 0.0405, 0.4954, 0.3482], ["O", "4a", 0.077, 0.8464, 0.0288], ["O", "4a", 0.173, 0.9518, 0.2924], ["O", "4a", 0.1872, 0.6364, 0.8201], ["O", "4a", 0.1897, 0.6383, 0.2379], ["O", "4a", 0.226, 0.112, 0.0668], ["O", "4a", 0.2495, 0.5898, 0.492]], "relaxed_in": "r²SCAN", "starting_structure": "a calculated one from the Materials Project"}, "ground_state": {"method": "r²SCAN", "program": "dft", "energy_above_hull_meV_per_atom": 8, "magnetic_order": "antiferromagnetic", "kind_of_order_is_decided_in_this_method": false}, "notes_on_the_results": {"notes": ["Every transition is moved up by 1.14 eV, which makes the least direct gap 4.95 eV, as in HSE06. That is also its band gap.", "The transition across r²SCAN's least direct gap, at a point near k = (0, 0.38, 0.47), is weak: its Kane energy 2|p|²/m is 0.08 eV, as a mean over polarisations (0.21 along a, 0.02 along b and 0.01 along c). Several states lie at each end, and the Kane energy is summed over those at one end. The first transition at that point whose mean Kane energy is 1 eV or more lies 0.73 eV higher.", "Some polarisation reaches 1 per μm at 4.95 eV, and at 5.04 eV all of them do, a spread of 0.09 eV. By axis, it is first reached at 4.95 eV along a, 5.04 eV along b and 5.04 eV along c.", "Up to 12 eV, the mean ε₂, smoothed, has peaks of 7.1 at 6.0 eV and 5.3 at 11.6 eV.", "The remaining notes are on the crystal's structure and ground state.", "The crystal lies 8 meV per atom above another structure of this formula, one built by analogy with a form of Sm₂WO₆, in space group P2/c.", "The magnetic order is undecided, since the lowest states are too close to rank with confidence."]}, "run_times": {"this_property": ["HSE06 single point with band energies (36 atoms, 12 k-points, bands at 2 k-points, spin-polarised): 7.7 min on 16 vCPUs (AMD EPYC).", "r²SCAN single point with independent-particle optics, 2 runs (36 atoms, 90 k-points, spin-polarised): 3.3 min (1 k-point for the optics, 177 empty bands) and 68 min (221 empty bands) on 16 vCPUs.", "Together these used 21 vCPU-hours."]}}